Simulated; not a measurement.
{"title": "Selective deposition: binding and first reactions of pyridine on a disordered RuO₂ layer on Ru(0001), with 3.8 OH per nm² (a model of ruthenium's native oxide)", "notation": "A star marks what is bound to the surface. py is pyridine.", "series": [{"series": "Selective deposition: pyridine on each surface", "what_changes": "the surface"}, {"series": "Selective deposition: each inhibitor on a disordered RuO₂ layer on Ru(0001), with 3.8 OH per nm² (a model of ruthenium's native oxide)", "what_changes": "the inhibitor"}], "method": {"slab": "The slab has 3 atomic layers of the metal, of which the lowest is held at the bulk's places, under 16 formula units of RuO₂ that a learned potential cooled from 1400 K. r²SCAN+rVV10 chose the places of three split water molecules, and then relaxed shaken forms and the potential's annealed ones, until 60 further shakes gained under 0.02 eV. For this record DFT relaxed all but the 25 held atoms of the slab's 132 (Ru₉₁H₆O₃₅), in a periodic cell of 13.49 by 13.49 Å at 120° (1.57 nm²) that is 30 Å high.", "dft": "Plane-wave PAW DFT, with a cutoff of 540 eV (around which the plane waves fade out), the single k-point (0.25, 0.25), Gaussian smearing of 0.2 eV and a dipole correction. Each gas is one molecule in a box, at the same cutoff. Structures were converged on r²SCAN+rVV10's own forces, to 0.03 eV/Å unless a doubt says otherwise, by our optimiser, in which a learned potential only chooses the next point. Each energy is then a single point with a search for lower electronic states, magnetic ones included. The values in optB88-vdW, rev-vdW-DF2 and RPBE are such single points on r²SCAN+rVV10's structures, and not those methods' own minima or saddles. RPBE has no dispersion term, so can put a state that dispersion binds, as it does a large adsorbed molecule, far too high.", "search_for_poses": "Poses of the whole molecule were proposed by the learned potential PET-MAD-S 1.6.0, the learned potential PET-OMat-S 1.0.0 and another learned potential, from 320 starts and by brief heating. DFT relaxed 7 of the lowest. The bound state is the lowest that stayed whole, of those and of the reactions' own starts, and a lower one may exist.", "search_for_reactions": "The sorts of reaction were chosen by rule, from the molecule's groups and the face's sites. Each was searched with the potential PET-MAD (PET-MAD-S 1.6, learned from r²SCAN without spin), with D3(BJ) added, from many docked starts at a few sites of each kind and from the lowest poses, by climbing from half-made bonds and by driving them. DFT followed the likeliest paths of the likeliest sorts, going by their tops and by how firmly their products are held. A product is its own path's, and a lower one may lie at another site. A saddle has a negative curvature in DFT, and was followed down on both sides. No barrier was searched for between the gas, the bound state and a path's own start, unless its outcome or doubts say so. A lower path, or another reaction altogether, may exist.", "warnings": "The optimiser's points go through the program's interface for dynamics, which can warn of a trajectory's energy whenever the search jumps to an unrelated structure. A real change of electronic state at a given structure shows against its single point, and is then listed as a doubt.", "states": "All of these are r²SCAN+rVV10's, unless a key names another method. An atom's number is its place in the cell, and a bonded neighbour is any atom within about 1.3 times the sum of the covalent radii, which at a saddle can be a mere contact. Energies count from the surface before the step, with any arriving gas far away. An imaginary wavenumber is from DFT's curvature along a direction that the optimiser's model gave, so its size is a lower limit. Atoms' moments are Hirshfeld's. Where a molecule has no bound empty level, its LUMO is a state of its box. A d band's centre is taken from 10 eV below the Fermi level to 5 eV above. The dipole is the whole cell's, and is positive where its positive end is on top. Lists of vibrations hold the other atoms still, and so can give a smaller imaginary one. Positions are those of the molecule and the atoms that hold it, with the vacuum along +z."}, "known_errors": ["This method's transition states missed our check against measurements: r²SCAN+rVV10 put 18 of 19, mostly of small molecules on silicon and metals, lower against the gas than experiments do, and was off by 0.38 eV on average (76% of their mean size, or 3.7 decades in a rate at 250 °C), and rev-vdW-DF2 by 0.30 eV (59%). A second check judged r²SCAN+rVV10's mean errors by pass marks that we fixed beforehand. Its measurements are mostly of small molecules, and its desorptions mostly of weakly bound ones, near 200 K. The 55 free-energy barriers to desorption from metals were 22% off, mostly too high, which passes, but is no better than guessing one value for all (rev-vdW-DF2 was 30% off, mostly too low, and misses). Without Au and Ag r²SCAN+rVV10's error is 32%, which would miss. The 31 on bare oxides and graphite were 18% off, which passes (rev-vdW-DF2 was 29% off, and misses). The 20 prefactors of desorption were 1.5 decades off, mostly too high, which only just passes, but is no better than guessing one value for all. The 16 free-energy barriers to a first reaction on metals were 26% off, mostly too low, which misses (rev-vdW-DF2 was 26% off, mostly too low, and misses). The 14 free-energy barriers to a layer's decomposition on metals were 51% off, mostly too high, which misses, and is no better than guessing one value for all (rev-vdW-DF2 was 50% off, and misses). The worst was four times too high, in a perfect layer that left its fragments no free site, and 3 more layers gave no value. The 10 chances that a precursor reacts at a collision were 4.2 decades off, too high in 8, which misses, and is no better than guessing one value for all (rev-vdW-DF2 was 4.0 decades off, too high in 8, and misses). About half of those references are our estimates from the dose that saturates a face, whereas the calculation is for its best site. The 12 chances that H₂ or CH₄ reacts at a collision with a metal were 1.6 decades off, too high in 12, which passes (rev-vdW-DF2 was 1.0 decades off, too high in 10, and passes). The 43 full layers' densities were 27% off, which misses. On metals the outcome was right for 42 of 43 molecules that react on heating, and 18 of 27 that leave whole, which misses. Another 5 of its slowest cases hadn't ended. No rate was checked for a precursor of Mo, Ru or Hf, on a native oxide, or for any precursor on a layer.", "In r²SCAN+rVV10, 39 bound states moved by 0.02 eV on average (1% of the binding), and by 0.2 eV at most. The tops of 34 fastest reactions moved by 0.11 eV (11% of the barrier): four were lower by 0.1 to 0.5 eV, and three were higher, the worst by 0.8 and 1.2 eV. Once a slower reaction's top fell by 0.5 eV, which made it the fastest. Both searches share their potentials and their rules for sites, so they can miss the same path.", "Outside the rates, energies are electronic ones, extrapolated to no smearing, with no zero-point, thermal or entropy terms and no spin–orbit coupling. They hold for this slab and coverage, and the slab's size wasn't varied for this case.", "The face is one ideal slab, without steps, defects or impurities other than any that its description names, and it carries one such molecule in each cell.", "These are calculated steps on ideal slabs, and no forecast of whether or where a film grows, even where the methods agree. A rule that we built on such steps called 22 of 50 published cases of selective deposition rightly (44%), where always saying “no selectivity” gets 25."], "doubts": ["Some of these results are doubtful; see the notes after them."], "binding": {"value": {"quantity": "adsorption energy, which is negative where it binds. With its sign turned it's the barrier to desorption, if none lies in the way of adsorption", "eV": {"r²SCAN+rVV10": -1.71, "optB88-vdW": -1.5, "rev-vdW-DF2": -1.36, "RPBE": -0.31}, "agreement": "The slab's 3 methods with dispersion agree on the sign, and span 0.35 eV, or 20% of r²SCAN+rVV10's value. RPBE, without dispersion, has the same sign as r²SCAN+rVV10."}, "relaxed_poses_above_the_lowest_in_r²SCAN+rVV10_eV": "0.00, 0.05, 0.06, 0.13, 0.13, 0.22, 1.28 (it reacted). These are the relaxations' own energies, before any search for a lower magnetic state.", "held_by": "1 bond between its N and the face's Ru", "shortest_distances_Å": {"its N to the face's Ru": 2.05}, "states": {"the surface alone": {"bonded_neighbours_Å": {"Ru91": "O108 1.83, O111 1.87, O113 1.96, O117 1.97, O81 2.02"}, "bader_charges_e": {"Ru91": 1.76}, "moments_muB": {"cell": -3.83, "Ru91": -0.21}, "work_function_eV": 5.54, "d_band_centres_from_the_fermi_level_eV": {"Ru91": -1.73}, "cell's_moment_by_method_muB": {"r²SCAN+rVV10": 3.8, "rev-vdW-DF2": 0.0, "optB88-vdW": 0.0, "RPBE": 0.4}, "dipole_e_Å": -0.24}, "the free molecule": {"bonded_neighbours_Å": {"C135": "H141 1.09, N136 1.33, C134 1.39", "N136": "C135 1.33, C137 1.33"}, "bader_charges_e": {"C135": 0.58, "N136": -1.24}, "homo_lumo_gap_eV": {"r²SCAN+rVV10": 4.56}}, "the bound molecule": {"bonded_neighbours_Å": {"Ru91": "O108 1.92, O113 1.95, O111 1.98, O81 2.06, O117 2.20, N136 2.05", "C135": "H141 1.08, N136 1.34, C134 1.38", "N136": "C135 1.34, C137 1.34, Ru91 2.05"}, "bader_charges_e": {"Ru91": 1.62, "C135": 0.55, "N136": -1.26, "sum over the atoms from the gas": 0.25}, "moments_muB": {"cell": -3.81, "Ru91": 0.04, "C135": 0.0, "N136": 0.0}, "work_function_eV": 4.56, "dipole_e_Å": 0.62}}, "vibrations": {"method": "r²SCAN+rVV10, harmonic, with imaginary wavenumbers written as negative", "moving_atoms": "C5H5N", "zero_point_energy_less_the_reactants_eV": 0.07, "wavenumbers_per_cm": [3231, 3209, 3204, 3195, 3177, 1641, 1604, 1512, 1481, 1381, 1321, 1239, 1178, 1108, 1089, 1064, 1040, 1016, 988, 951, 867, 769, 700, 662, 659, 464, 403, 238, 211, 177, 75, 44, 32]}, "positions_Å": "O81 7.83 1.51 14.35; Ru91 9.45 2.73 14.01; O108 7.97 3.88 13.63; O111 10.79 1.65 15.00; O113 11.05 3.75 13.55; O117 9.00 2.10 11.95; C133 9.03 5.28 18.06; C134 7.95 4.58 17.54; C135 8.14 3.78 16.43; N136 9.34 3.67 15.83; C137 10.40 4.33 16.34; C138 10.27 5.14 17.46; H139 8.90 5.92 18.92; H140 6.96 4.65 17.96; H141 7.34 3.22 15.97; H142 11.33 4.23 15.82; H143 11.14 5.68 17.82"}, "notes_on_the_binding": ["In optB88-vdW the atoms' moments differ much from r²SCAN+rVV10's in the surface alone and the bound molecule.", "In rev-vdW-DF2 the atoms' moments differ much from r²SCAN+rVV10's in the surface alone and the bound molecule.", "In RPBE the atoms' moments differ much from r²SCAN+rVV10's in the surface alone and the bound molecule."], "reactions": [{"sort": "scission of one of its C–H bonds", "equation": "pyridine → C₅H₄N* + H*, by C–H scission (path 1 of 2)", "reacting_bonds": {"where_the_path's_search_began": "at a C bonded to one C, one H and one N, with the molecule's H brought to an O atom bonded to two Ru, and its C to an O atom bonded to three Ru", "bonds_to_form": ["H142–O110", "C137–O98"], "bonds_to_break": ["C137–H142"]}, "outcome": "One saddle was found on the path. At the path's start the molecule's C had already bonded to the face. Driven back in DFT, that met no clear barrier.", "values": [{"quantity": "barrier, from the bound molecule to the highest saddle", "eV": {"r²SCAN+rVV10": 2.06, "optB88-vdW": 1.95, "RPBE": 2.19}}, {"quantity": "energy of the highest saddle, from the reactants apart", "eV": {"r²SCAN+rVV10": 0.35, "optB88-vdW": 0.45, "rev-vdW-DF2": 0.53, "RPBE": 1.89}, "agreement": "The slab's 3 methods with dispersion agree on the sign, and span 0.18 eV, or 51% of r²SCAN+rVV10's value. RPBE, without dispersion, has the same sign as r²SCAN+rVV10."}, {"quantity": "reaction energy with all the products on the surface, from the reactants apart", "eV": {"r²SCAN+rVV10": -1.74, "optB88-vdW": -1.34, "rev-vdW-DF2": -1.23}}], "notes": ["In optB88-vdW the atoms' moments differ much from r²SCAN+rVV10's in the surface before the step, the path's start, the saddle and the path's end.", "In rev-vdW-DF2 the atoms' moments differ much from r²SCAN+rVV10's in the surface before the step, the path's start, the saddle and the path's end.", "In RPBE the atoms' moments differ much from r²SCAN+rVV10's in the surface before the step, the path's start, the saddle and the path's end."], "states": [{"state": "the path's start", "is": "a minimum", "energy_eV": -0.23, "lengths_Å": {"H142–O110": 2.2, "C137–O98": 1.53, "C137–H142": 1.09}, "bonded_neighbours_Å": {"O98": "C137 1.53, Ru88 1.99, Ru94 2.03", "O110": "Ru112 1.86, Ru118 1.89", "C137": "H142 1.09, N136 1.46, C138 1.47, O98 1.53", "H142": "C137 1.09"}, "bader_charges_e": {"O98": -0.9, "O110": -0.86, "C137": 0.68}, "moments_muB": {"cell": -3.71, "O98": 0.0, "O110": -0.02, "C137": 0.0, "H142": 0.0}, "work_function_eV": 5.07, "dipole_e_Å": 0.19, "other_bonds_since_the_reactants": "Ru91–O130, Ru94–N136 and Ru118–N136 formed, and Ru51–O98 and Ru94–O130 parted"}, {"state": "the saddle", "is": "a saddle", "energy_eV": 0.35, "lengths_Å": {"H142–O110": 1.39, "C137–O98": 1.43, "C137–H142": 1.25}, "angles_deg": {"C137–H142–O110": 135, "H142–C137–O98": 95}, "imaginary_wavenumber_per_cm": 1376, "bonded_neighbours_Å": {"O98": "C137 1.43, Ru88 2.02, Ru94 2.05", "O110": "Ru112 1.94, Ru118 1.97", "C137": "H142 1.25, O98 1.43, N136 1.44, C138 1.44", "H142": "C137 1.25"}, "bader_charges_e": {"O98": -0.99, "O110": -0.91, "C137": 0.7, "sum over the atoms from the gas": 0.64}, "moments_muB": {"cell": -3.14, "O98": 0.01, "O110": 0.06, "C137": 0.02, "H142": 0.01}, "work_function_eV": 4.76, "dipole_e_Å": 0.46, "other_bonds_since_the_reactants": "Ru91–O130 and Ru118–N136 formed, and Ru51–O98 and Ru94–O130 parted"}, {"state": "the path's end", "is": "a minimum", "energy_eV": -1.74, "lengths_Å": {"H142–O110": 0.98, "C137–O98": 1.35, "C137–H142": 2.27}, "bonded_neighbours_Å": {"O98": "C137 1.35, Ru88 2.12, Ru94 2.14", "O110": "H142 0.98, Ru112 2.01, Ru118 2.06", "C137": "O98 1.35, N136 1.36, C138 1.39", "H142": "O110 0.98"}, "bader_charges_e": {"O98": -1.15, "O110": -1.12, "C137": 1.08, "H142": 0.62, "sum over the atoms from the gas": 1.32}, "moments_muB": {"cell": -3.47, "O98": 0.0, "O110": 0.04, "C137": 0.0, "H142": 0.0}, "work_function_eV": 4.56, "dipole_e_Å": 0.64, "other_bonds_since_the_reactants": "Ru91–O130 and Ru118–N136 formed, and Ru51–O98 and Ru94–O130 parted"}], "vibrations_at_its_top": {"method": "r²SCAN+rVV10, harmonic, with imaginary wavenumbers written as negative", "moving_atoms": "C5H5NO2", "wavenumbers_per_cm": [3207, 3192, 3177, 3157, 1700, 1593, 1513, 1456, 1421, 1338, 1276, 1239, 1175, 1143, 1042, 1035, 989, 971, 906, 859, 825, 746, 709, 645, 618, 571, 551, 503, 489, 445, 404, 311, 287, 220, 191, 142, 88, 53, -1377]}, "positions_Å": {"the saddle": "Ru88 2.75 -0.37 12.59; Ru94 0.08 -0.35 12.45; O98 1.40 0.92 13.38; O110 -0.02 3.11 14.10; Ru112 0.86 4.53 13.12; Ru118 -1.61 2.00 13.75; C133 1.26 -0.49 16.67; C134 -0.11 -0.82 16.64; C135 -0.93 -0.25 15.69; N136 -0.46 0.61 14.76; C137 0.93 0.95 14.73; C138 1.79 0.34 15.72; H139 1.91 -0.94 17.41; H140 -0.53 -1.52 17.35; H141 -1.99 -0.46 15.63; H142 0.79 2.19 14.77; H143 2.85 0.54 15.67", "the path's end": "Ru88 2.73 -0.39 12.65; Ru94 0.04 -0.40 12.43; O98 1.30 0.77 13.71; O110 0.11 3.03 14.00; Ru112 0.89 4.64 13.08; Ru118 -1.65 1.98 13.83; C133 0.90 -0.81 16.96; C134 -0.48 -0.65 17.09; C135 -1.16 0.06 16.12; N136 -0.55 0.58 15.05; C137 0.78 0.35 14.89; C138 1.54 -0.31 15.84; H139 1.46 -1.35 17.71; H140 -1.02 -1.06 17.93; H141 -2.24 0.20 16.16; H142 0.79 2.35 13.80; H143 2.60 -0.46 15.66"}}, {"sort": "scission of one of its C–H bonds", "equation": "pyridine → C₅H₄N* + H*, by C–H scission (path 2 of 2)", "reacting_bonds": {"where_the_path's_search_began": "at a C bonded to one C, one H and one N, with the molecule's H brought to an O atom bonded to two Ru, and its C to a Ru atom bonded to four O and one Ru", "bonds_to_form": ["H141–O116"], "bonds_to_break": ["C135–H141"], "pairs_that_the_search_drew_together": ["C135–Ru85"]}, "outcome": "One saddle was found on the path.", "values": [{"quantity": "barrier, from the bound molecule to the highest saddle", "eV": {"optB88-vdW": 1.55, "rev-vdW-DF2": 1.46, "RPBE": 1.94}}, {"quantity": "energy of the highest saddle, from the reactants apart", "eV": {"optB88-vdW": 0.04, "rev-vdW-DF2": 0.09, "RPBE": 1.64}}, {"quantity": "reaction energy with all the products on the surface, from the reactants apart", "eV": {"r²SCAN+rVV10": -0.55, "optB88-vdW": -0.37, "rev-vdW-DF2": -0.32, "RPBE": 1.26}, "agreement": "The slab's 3 methods with dispersion agree on the sign, and span 0.23 eV, or 42% of r²SCAN+rVV10's value. RPBE, without dispersion, has the opposite sign to r²SCAN+rVV10."}], "notes": ["In optB88-vdW the atoms' moments differ much from r²SCAN+rVV10's in the surface before the step, the path's start, the saddle and the path's end.", "In rev-vdW-DF2 the atoms' moments differ much from r²SCAN+rVV10's in the surface before the step, the path's start, the saddle and the path's end.", "In RPBE the atoms' moments differ much from r²SCAN+rVV10's in the surface before the step, the path's start, the saddle and the path's end."], "states": [{"state": "the saddle", "is": "a saddle", "lengths_Å": {"H141–O116": 1.26, "C135–H141": 1.26, "C135–Ru85": 3.16}, "angles_deg": {"C135–H141–O116": 149}, "imaginary_wavenumber_per_cm": 964, "bonded_neighbours_Å": {"Ru85": "O102 1.94, O99 1.95, O92 2.04, O84 2.10, N136 2.19, Ru54 2.84", "O116": "H141 1.26, Ru100 1.94, Ru103 1.96", "C135": "H141 1.26, N136 1.36, C134 1.39", "H141": "O116 1.26, C135 1.26"}, "bader_charges_e": {"Ru85": 1.3, "O116": -0.87, "H141": 0.39, "sum over the atoms from the gas": 0.27}, "moments_muB": {"cell": -0.07, "Ru85": 0.88, "O116": -0.02, "C135": 0.0, "H141": 0.0}, "work_function_eV": 4.97, "dipole_e_Å": 0.26, "other_bonds_since_the_reactants": "Ru85–N136 formed"}, {"state": "the path's end", "is": "a minimum", "energy_eV": -0.55, "lengths_Å": {"H141–O116": 0.97, "C135–H141": 1.76, "C135–Ru85": 3.18}, "bonded_neighbours_Å": {"Ru85": "O102 1.95, O99 1.96, O92 2.06, O84 2.10, N136 2.21, Ru54 2.79", "O116": "H141 0.97, Ru103 2.02, Ru100 2.02", "C135": "N136 1.36, C134 1.39, Ru109 2.10", "H141": "O116 0.97"}, "bader_charges_e": {"Ru85": 1.25, "O116": -1.01, "C135": 0.32, "H141": 0.57, "sum over the atoms from the gas": 0.48}, "moments_muB": {"cell": -0.46, "Ru85": 0.78, "O116": 0.0, "C135": 0.0, "H141": 0.0}, "work_function_eV": 4.86, "dipole_e_Å": 0.36, "other_bonds_since_the_reactants": "Ru85–N136 and Ru109–C135 formed"}]}, {"sort": "a reaction in which its C bonds to the face's O", "equation": "pyridine → C₅H₅N*, with new covalent bonds", "reacting_bonds": {"where_the_path's_search_began": "as in a pose that reacted while it was relaxed", "bonds_to_form": ["C135–O116", "C134–O124"]}, "outcome": "One saddle was found on the path.", "doubts": ["Some of these results are doubtful; see the notes after them."], "values": [{"quantity": "barrier, from the bound molecule to the highest saddle", "eV": {"r²SCAN+rVV10": 2.22, "optB88-vdW": 1.94, "rev-vdW-DF2": 1.93, "RPBE": 1.93}, "agreement": "The slab's 3 methods with dispersion span 0.29 eV, or 13% of r²SCAN+rVV10's value."}, {"quantity": "energy of the highest saddle, from the reactants apart", "eV": {"r²SCAN+rVV10": 0.51, "optB88-vdW": 0.44, "rev-vdW-DF2": 0.56, "RPBE": 1.62}, "agreement": "The slab's 3 methods with dispersion agree on the sign, and span 0.12 eV, or 24% of r²SCAN+rVV10's value. RPBE, without dispersion, has the same sign as r²SCAN+rVV10."}, {"quantity": "reaction energy with all the products on the surface, from the reactants apart", "eV": {"r²SCAN+rVV10": -0.39, "optB88-vdW": -0.22, "rev-vdW-DF2": -0.14, "RPBE": 0.86}, "agreement": "The slab's 3 methods with dispersion agree on the sign, and span 0.25 eV, or 64% of r²SCAN+rVV10's value. RPBE, without dispersion, has the opposite sign to r²SCAN+rVV10."}], "notes": ["Where two minima follow each other on the path, the saddle between them wasn't located. They can differ in conformation or in bonding.", "In optB88-vdW the atoms' moments differ much from r²SCAN+rVV10's in the surface before the step, the path's start, the saddle and the path's end.", "In rev-vdW-DF2 the atoms' moments differ much from r²SCAN+rVV10's in the surface before the step, the path's start, the saddle and the path's end.", "In RPBE the atoms' moments differ much from r²SCAN+rVV10's in the surface before the step, the path's start, the saddle and the path's end."], "states": [{"state": "the saddle", "is": "a saddle", "energy_eV": 0.51, "lengths_Å": {"C135–O116": 1.53, "C134–O124": 2.21}, "imaginary_wavenumber_per_cm": 165, "bonded_neighbours_Å": {"O116": "C135 1.53, Ru100 1.98, Ru103 2.06", "O124": "H125 0.98, Ru100 1.94", "C134": "H140 1.08, C133 1.40, C135 1.48", "C135": "H141 1.09, N136 1.42, C134 1.48, O116 1.53"}, "bader_charges_e": {"O116": -0.9, "O124": -0.96, "C134": 0.04, "C135": 0.71, "sum over the atoms from the gas": 0.61}, "moments_muB": {"cell": -2.31, "O116": 0.01, "O124": -0.05, "C134": 0.09, "C135": 0.01}, "work_function_eV": 4.64, "dipole_e_Å": 0.55}, {"state": "the path's end", "is": "a minimum", "energy_eV": -0.39, "lengths_Å": {"C135–O116": 1.44, "C134–O124": 1.45}, "bonded_neighbours_Å": {"O116": "C135 1.44, Ru100 2.04, Ru103 2.07", "O124": "H125 1.01, C134 1.45, Ru100 2.14", "C134": "H140 1.09, O124 1.45, C133 1.49, C135 1.56", "C135": "H141 1.10, N136 1.43, O116 1.44, C134 1.56"}, "bader_charges_e": {"O116": -1.02, "O124": -1.09, "C134": 0.47, "C135": 0.84, "sum over the atoms from the gas": 1.09}, "moments_muB": {"cell": -1.5, "O116": 0.0, "O124": 0.0, "C134": 0.0, "C135": 0.0}, "work_function_eV": 4.38, "dipole_e_Å": 0.78}], "notes_on_the_results": {"doubts": ["Intermediate 1 lies 0.50 eV above the path's start. No path up to it was converged, so a higher saddle may lie there."]}}], "rates": {"about": "Rates are by transition-state theory, from each named method's energies on r²SCAN+rVV10's structures, with a value for each temperature. The spread is the range of the methods' logarithms. rev-vdW-DF2 and optB88-vdW are close kin, so their agreement shows little. Gases are ideal, with their translation, rigid rotation, symmetry number and spin. Calculated vibrations are r²SCAN+rVV10's harmonic ones, of the whole molecule and of the surface's light atoms that it engages. A small imaginary one counts as real, and any under 50 cm⁻¹ is raised to that. Estimated vibrations come from a rule of ours, which turns a gas's rigid motions into soft vibrations and is fitted to calculated ones, so their prefactors are only typical ones. On 919 calculated states, most of them outside that fit, it misses the free energy's thermal part by 12% on average (about 13-fold in a rate at 280 °C), and by far more with bulky ligands, so it's shifted to match a like calculated state where there is one. Every site is taken to cover 0.2 nm², to match the calculated one, to ignore its neighbours and to trap each molecule that strikes it while it's empty. Desorption follows from that by detailed balance. “At once” marks a constant over kT/h, about 10¹³ s⁻¹, where this theory fails and no spread is given. A reaction's rate is how fast an unreacted site is converted for good, if that were its only reaction. A product can fall back until its by-product leaves, or until a further step uses it up, which is assumed to take a second. Only the time that a site spends unreacted is counted, so a rate can exceed that step's. The rate includes the wait for a molecule, so it can't exceed the collisions, and methods that all reach that limit may still differ on the barrier. Tunnelling, other conformers and a weakly bound molecule's free gliding are left out, so the spread isn't the whole error. These are single steps on an ideal face, and not rates of growth.", "celsius": [150, 250, 350, 450], "gas_pressure_Pa": 10, "log10_collisions_with_a_site_per_second": [4.5, 4.4, 4.4, 4.3], "the_whole_molecule": {"vibrations": "calculated", "entropy_of_adsorption_J_per_mol_K_at_250_C_and_1_bar": -174, "desorption": {"log10_prefactor_per_second_at_250_C": 17.3, "log10_rate_constant_per_second": {"r²SCAN+rVV10": [-1.5, 2.1, 4.5, 6.3], "rev-vdW-DF2": [2.6, 5.5, 7.4, 8.7], "optB88-vdW": [1.0, 4.2, 6.3, 7.7], "spread": [4.1, 3.4, 2.9, 2.4]}}, "log10_share_of_sites_taken_if_it_did_not_react": {"r²SCAN+rVV10": [0.0, 0.0, -0.4, -1.9], "rev-vdW-DF2": [0.0, -1.1, -3.0, -4.3], "optB88-vdW": [0.0, -0.2, -1.9, -3.4], "spread": [0.0, 1.1, 2.6, 2.4]}}, "reactions": [{"equation": "pyridine → C₅H₄N* + H*, by C–H scission (path 1 of 2)", "vibrations": "calculated", "over_its_transition_state_from_the_bound_molecule": {"log10_prefactor_per_second_at_250_C": 12.4, "log10_rate_constant_per_second": {"r²SCAN+rVV10": [-10.5, -6.2, -3.2, -1.0], "rev-vdW-DF2": [-8.6, -4.6, 0.1], "optB88-vdW": [-9.2, -5.1, -2.3, -0.2]}}, "log10_reverse_rate_constant_per_second": {"r²SCAN+rVV10": [-9.9, -2.5], "rev-vdW-DF2": [-6.0, -2.4, 0.1, 2.0], "optB88-vdW": [-6.3, -2.6, -0.1, 1.8]}, "log10_chance_that_a_colliding_molecule_reacts_before_it_leaves": {"r²SCAN+rVV10": [-9.0, -8.3, -7.7, -7.5], "rev-vdW-DF2": [-11.2, -10.0, -9.6, -10.5], "optB88-vdW": [-10.2, -9.2, -8.8, -9.8], "spread": [2.2, 1.7, 3.0]}, "log10_rate_per_site_per_second_if_it_were_the_only_reaction": {"r²SCAN+rVV10": [-10.5, -6.2, -3.6, -3.1], "rev-vdW-DF2": [-8.6, -5.7, -5.2, -6.2], "optB88-vdW": [-9.2, -5.3, -4.4, -5.4], "spread": [0.9, 1.6, 3.1]}}, {"equation": "pyridine → C₅H₄N* + H*, by C–H scission (path 2 of 2)", "note": "By r²SCAN+rVV10 at 150 °C its product mostly falls back, so its rate rests on the assumed further step, and would be higher if that is quicker.", "vibrations": "calculated and estimated", "over_its_transition_state_from_the_bound_molecule": {"log10_prefactor_per_second_at_250_C": 12.4, "log10_rate_constant_per_second": {"rev-vdW-DF2": [-3.4, -0.4, 1.7, 3.2], "optB88-vdW": [-4.4, -1.2, 1.0, 2.6]}}, "log10_rate_per_site_per_second_if_it_were_the_only_reaction": {"r²SCAN+rVV10": [-14.8, -12.2, -10.7, -10.9], "rev-vdW-DF2": [-13.4, -12.1, -12.3, -12.5], "optB88-vdW": [-14.4, -12.0, -11.9, -12.2], "spread": [1.4, 0.2, 1.6, 1.6]}}, {"equation": "pyridine → C₅H₅N*, with new covalent bonds", "note": "By r²SCAN+rVV10 at 150 °C its product mostly falls back, so its rate rests on the assumed further step, and would be higher if that is quicker.", "vibrations": "calculated and estimated", "over_its_transition_state_from_the_bound_molecule": {"log10_prefactor_per_second_at_250_C": 12.4, "log10_rate_constant_per_second": {"r²SCAN+rVV10": [-13.1, -8.2, -4.9, -2.5], "rev-vdW-DF2": [-9.6, -5.4, -2.5, -0.5], "optB88-vdW": [-9.8, -2.7, -0.6]}}, "log10_rate_per_site_per_second_if_it_were_the_only_reaction": {"r²SCAN+rVV10": [-16.7, -13.6, -12.0, -12.0], "rev-vdW-DF2": [-15.5, -13.8, -13.8, -13.8], "optB88-vdW": [-16.3, -13.5, -13.2, -13.2], "spread": [1.2, 1.8, 1.8]}}]}, "notes_on_the_results": {"doubts": ["This is one patch of 1.6 nm², whose sites differ from each other and from other patches', and it has many forms of much the same energy. Its thickness and oxygen content were set, and not calculated. In r²SCAN+rVV10 some of its Ru have weak moments, which weren't checked against a measurement.", "The face has rearranged under the bound molecule, in that 1 of its Ru–O bonds parted. The binding includes that, and no barrier to it was searched for."]}, "run_times": ["placing of the adsorbate's starts, by geometry alone: 5 s on 4 vCPUs (AMD EPYC).", "relaxations with a learned potential, and not DFT, 2 runs (143 atoms): 3 to 46 s each on one shared H100.", "anneals by molecular dynamics, and relaxations with a learned potential, and not DFT, 4 runs (143 atoms): 30 to 66 s each on one shared H100.", "search for poses with the learned potential PET-MAD-S 1.6.0 and D3 (143 atoms): 1,838 s on 16 vCPUs (AMD EPYC).", "search for poses with the learned potential PET-OMat-S 1.0.0 and D3 (143 atoms): 1,078 s on 16 vCPUs (Intel Xeon).", "a run of the DFT code that needed more memory, 14 runs (132 to 143 atoms): 1,098 to 3,317 s each on 16 vCPUs (AMD EPYC, Intel Xeon).", "r²SCAN+rVV10 relaxation, with the learned potential PET-MAD choosing the steps, 3 runs (132 to 143 atoms): 624 to 1,258 s each on 32 vCPUs (AMD EPYC).", "r²SCAN+rVV10 single point, with a search for lower electronic states, 18 runs (132 to 143 atoms): 966 to 4,558 s each on 16 vCPUs (AMD EPYC, Intel Xeon).", "r²SCAN+rVV10 relaxation of a molecule in the DFT code, with the learned potential PET-MAD choosing the steps (11 atoms): 21 s on 8 vCPUs (AMD EPYC).", "r²SCAN+rVV10 single point of a molecule in the DFT code, with a search for lower electronic states (11 atoms): 37 s on 8 vCPUs (AMD EPYC).", "r²SCAN+rVV10 relaxation, with the learned potential PET-MAD choosing the steps, 7 runs (132 to 143 atoms): 62 to 184 s each on one H200.", "r²SCAN+rVV10 relaxation, with the learned potential PET-MAD choosing the steps (143 atoms): 2,375 s on 16 vCPUs (AMD EPYC).", "r²SCAN+rVV10 relaxation, with the learned potential PET-MAD choosing the steps, 2 runs (132 atoms): 107 to 111 s each on one H100.", "search for the step's paths with the learned potential PET-MAD and D3(BJ) (143 atoms): 5,919 s on 16 vCPUs (AMD EPYC).", "r²SCAN+rVV10 search for saddles and their ends in the DFT code, with the learned potential PET-MAD choosing the steps, 2 runs (143 atoms): 416 to 629 s each on one H200.", "rev-vdW-DF2 single point of a molecule in the DFT code, with a search for lower electronic states (11 atoms): 18 s on 8 vCPUs (AMD EPYC).", "optB88-vdW single point of a molecule in the DFT code, with a search for lower electronic states (11 atoms): 22 s on 8 vCPUs (AMD EPYC).", "RPBE single point of a molecule in the DFT code, with a search for lower electronic states (11 atoms): 16 s on 8 vCPUs (AMD EPYC).", "rev-vdW-DF2 single point, with a search for lower electronic states, 2 runs (132 to 143 atoms): 543 to 768 s each on 16 vCPUs (AMD EPYC).", "optB88-vdW single point, with a search for lower electronic states, 2 runs (132 to 143 atoms): 949 to 1,276 s each on 16 vCPUs (AMD EPYC, Intel Xeon).", "RPBE single point, with a search for lower electronic states, 2 runs (132 to 143 atoms): 823 to 1,220 s each on 16 vCPUs (AMD EPYC).", "rev-vdW-DF2 single points on 3 structures in the DFT code, with a search for lower electronic states, 3 runs (143 atoms): 1,457 to 4,342 s each on 16 vCPUs (AMD EPYC, Intel Xeon).", "optB88-vdW single points on 3 structures in the DFT code, with a search for lower electronic states, 3 runs (143 atoms): 2,036 to 2,578 s each on 16 vCPUs (AMD EPYC).", "RPBE single points on 3 structures in the DFT code, with a search for lower electronic states, 3 runs (143 atoms): 1,597 to 3,272 s each on 16 vCPUs (AMD EPYC, Intel Xeon).", "r²SCAN+rVV10 search for saddles and their ends in the DFT code, with the learned potential PET-MAD choosing the steps (143 atoms): 319 s on one H100.", "r²SCAN+rVV10 search for saddles and their ends in the DFT code, with the learned potential PET-MAD choosing the steps, 2 runs (143 atoms): 1,761 to 20,213 s each on 32 vCPUs (AMD EPYC, Intel Xeon).", "r²SCAN+rVV10 force constants by finite differences in the DFT code, 4 runs (132 to 143 atoms): 1,860 to 11,073 s each on 32 vCPUs (AMD EPYC, Intel Xeon).", "r²SCAN+rVV10 force constants by finite differences in the DFT code (11 atoms): 182 s on 8 vCPUs (AMD EPYC)."]}